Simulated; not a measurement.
{"formula": "CsLiBr2", "space_group": "P4/nmm", "property": "refractive index and optical absorption", "method": {"name": "r²SCAN+rVV10 by independent particles, moved to HSE06's gap, without excitons, local fields, phonons or spin–orbit coupling", "program": "dft", "known_error": "In our tests on 54 crystals with direct gaps over 1.2 eV, it missed the refractive index measured below the gap by 3% on average, while Abbe numbers were about a quarter too high, and absorption near the edge was often only half the measured."}, "notes": ["The onsets rest on HSE06's gap, which is too narrow in such halides, and leave out excitons, which lower a real edge and so take back part of that error. In our tests on five, that gap lay from 1.5 eV under the measured edge of absorption to 0.3 above it.", "The remaining notes are on the crystal's structure and ground state.", "The gap of a halide in r²SCAN+rVV10 is typically 25 to 35% too narrow, by our tests."], "structure": {"origin_choice": 2, "cell": {"a": 5.135, "c": 9.798}, "sites": [["Cs", "2c", 0.25, 0.25, 0.2982], ["Li", "2c", 0.25, 0.25, 0.9157], ["Br", "2a", 0.75, 0.25, 0], ["Br", "2c", 0.25, 0.25, 0.6627]], "relaxed_in": "r²SCAN+rVV10", "starting_structure": "a calculated one from the Materials Project"}, "values": {"refractive_index_at_long_wavelengths": 1.71, "electronic_permittivity": 2.91, "refractive_index_at_589_nm": 1.73, "refractive_index_at_589_nm_by_polarisation": {"across c": 1.74, "along c": 1.73}, "birefringence_at_long_wavelengths": 0.01, "birefringence_at_589_nm": 0.011, "abbe_number": 39, "onset_of_direct_absorption_at_1_per_μm_eV": 5.87, "onset_above_band_gap_eV": 0.34, "onset_of_direct_absorption_at_10_per_μm_eV": 6.51, "direct_absorption_at_589_nm_per_μm": 0, "efficiency_of_an_ideal_solar_cell_0.5_μm_thick_by_direct_absorption_percent": 0.0}, "ground_state": {"method": "r²SCAN+rVV10", "program": "dft", "energy_above_hull_meV_per_atom": 1, "magnetic_order": "none"}, "notes_on_the_results": {"notes": ["Every transition is moved up by 0.58 eV, which makes the least direct gap 5.84 eV, as in HSE06. The band gap in HSE06 is 5.53 eV, and without phonons nothing is absorbed between the two.", "The transition across r²SCAN+rVV10's least direct gap, at Γ, is allowed: its Kane energy 2|p|²/m is 5.15 eV, as a mean over polarisations (7.7 across c and 0.00 along c). That is summed over the 2 transitions within about 0.03 eV of the lowest.", "Some polarisation reaches 1 per μm at 5.86 eV, and at 6.06 eV all of them do, a spread of 0.20 eV. By axis, it is first reached at 5.86 eV across c and 6.06 eV along c.", "Up to 13 eV, the mean ε₂, smoothed, has peaks of 4.7 at 8.3 eV and 3.7 at 10.4 eV."]}, "run_times": {"this_property": ["HSE06 single point with band energies (8 atoms, 18 k-points, bands at 2 k-points): 8 s on 16 vCPUs (AMD EPYC).", "r²SCAN+rVV10 single point with independent-particle optics, 2 runs (8 atoms, 64 k-points): 14 s (1 k-point for the optics, 25 empty bands) and 95 s (46 empty bands) on 4 vCPUs (AMD EPYC).", "Together these used 9.4 vCPU-minutes."]}}